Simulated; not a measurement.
{"formula": "Sr2HfS4", "space_group": "P2_1/m", "property": "electric field gradients and quadrupole couplings", "method": {"name": "r²SCAN+rVV10", "program": "dft", "known_error": "In our tests on 74 crystals, 83 quadrupole couplings of various elements lay typically 10% from the measured ones, and within 25% four times in five, though small ones can be far off."}, "notes": ["The gradients are for atoms at rest. Vzz is the tensor's principal value of largest size. A coupling is the size of eQVzz/h, for the isotope's tabulated quadrupole moment Q (Stone, IAEA, INDC(NDS)-0833, 2021). A site's number counts its element's sites in the structure's order.", "Spin–orbit coupling is left out, which can move the gradients at and beside Hf. In our tests it moved some heavy elements' by next to nothing, and Bi's in Bi₂Se₃ by over half.", "The remaining notes are on the crystal's structure and ground state.", "The gap in r²SCAN+rVV10 is typically 20 to 30% too narrow, by our tests."], "caution": "Some of these results are doubtful; see the notes after them.", "structure": {"cell": {"a": 6.989, "b": 6.869, "c": 8.274, "beta": 108.07}, "sites": [["Sr", "2e", 0.2079, 0.25, 0.0518], ["Sr", "2e", 0.2556, 0.25, 0.5614], ["Hf", "2e", 0.7543, 0.25, 0.1937], ["S", "2e", 0.5559, 0.25, 0.3778], ["S", "2e", 0.5635, 0.25, 0.9038], ["S", "4f", 0.0064, 0.0065, 0.7436]], "relaxed_in": "r²SCAN+rVV10", "starting_structure": "a calculated one from the Alexandria database"}, "values": {"sites": {"Sr1": {"Vzz_1e21_V_per_m2": -4.24, "asymmetry": 0.89, "isotope": "87Sr", "quadrupole_coupling_size_MHz": 31.3, "highest_NQR_line_MHz": 4.86}, "Sr2": {"Vzz_1e21_V_per_m2": 3.79, "asymmetry": 0.78, "isotope": "87Sr", "quadrupole_coupling_size_MHz": 28.0, "highest_NQR_line_MHz": 4.42}, "Hf": {"Vzz_1e21_V_per_m2": 13.8, "asymmetry": 0.46, "isotope": "177Hf", "quadrupole_coupling_size_MHz": 1129, "highest_NQR_line_MHz": 236}, "S1": {"Vzz_1e21_V_per_m2": -1.93, "asymmetry": 0.87, "Vzz_axis": "towards a neighbouring Hf", "isotope": "33S", "quadrupole_coupling_size_MHz": 3.25, "highest_NQR_line_MHz": 1.81}, "S2": {"Vzz_1e21_V_per_m2": -2.34, "asymmetry": 0.02, "Vzz_axis": "towards a neighbouring Hf", "isotope": "33S", "quadrupole_coupling_size_MHz": 3.92, "highest_NQR_line_MHz": 1.96}, "S3": {"Vzz_1e21_V_per_m2": -2.9, "asymmetry": 0.29, "Vzz_axis": "at 15° to its shortest bond (to Hf)", "isotope": "33S", "quadrupole_coupling_size_MHz": 4.87, "highest_NQR_line_MHz": 2.47}}}, "ground_state": {"method": "r²SCAN+rVV10", "program": "dft", "energy_above_hull_meV_per_atom": 142, "magnetic_order": "none"}, "notes_on_the_results": {"notes": ["By Löwdin's projections, S1's p orbital along the axis of Vzz holds 1.56 electrons, and the two across it 1.59 each on average; S2's p orbital along the axis of Vzz holds 1.56 electrons, and the two across it 1.59 each on average; S3's p orbital along the axis of Vzz holds 1.55 electrons, and the two across it 1.58 each on average. These counts move charge from anions to cations, so they compare only between sites with like neighbours, and to about 0.03 electron. In our tests an imbalance of under 0.2 electron followed the gradient poorly.", "Where the asymmetry is near 1, Vzz's sign and axis say little.", "The remaining notes are on the crystal's structure and ground state.", "Another structure of this formula, one from Alexandria in space group Pbam, lies 112 meV per atom below the crystal."]}, "run_times": {"this_property": ["r²SCAN+rVV10 single point with electric field gradients (14 atoms, 96 k-points): 13 s on 16 vCPUs (AMD EPYC).", "r²SCAN+rVV10 single point (14 atoms, 96 k-points): 16 s on 16 vCPUs (AMD EPYC).", "Together these used 7.7 vCPU-minutes."]}}